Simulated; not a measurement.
{"formula": "LiTl2AuTe2", "space_group": "Ibam", "property": "Bader charges", "method": {"name": "r²SCAN+rVV10, with Bader's analysis of the density", "program": "our DFT code", "known_error": "In our tests on over 100 crystals, our DFT code's and VASP's mean charges of an element differed by 0.01 e in the median, and by about 0.3 e at most, in perchlorates, where our DFT code's match a calculation with all the electrons."}, "notes": ["A Bader charge is not an oxidation state: in a salt it's usually smaller, and in an alloy it also counts how the atoms share the space.", "Our own script averages the atoms' charges, and gives any maximum of the density on a bond between two like atoms of a non-metal or metalloid to those atoms.", "The values leave out spin–orbit coupling.", "The remaining notes are on the crystal's structure and ground state.", "Without spin–orbit coupling, a narrow gap in r²SCAN+rVV10 of a compound of Sb, Te, Hg or Tl can be too wide as well as too narrow."], "structure": {"cell": {"a": 6.48, "b": 16.028, "c": 6.502}, "sites": [["Li", "4a", 0, 0, 0.25], ["Tl", "8j", 0.2275, 0.3297, 0], ["Au", "4b", 0.5, 0, 0.25], ["Te", "8j", 0.2386, 0.1037, 0]], "relaxed_in": "r²SCAN+rVV10", "starting_structure": "a calculated one from the Alexandria database"}, "values": {"mean_charges_e": {"Li": 0.88, "Tl": 0.43, "Au": -0.26, "Te": -0.74}, "mean_basin_volumes_Å3": {"Li": 3.9, "Tl": 32.2, "Au": 24.0, "Te": 38.3}}, "ground_state": {"method": "r²SCAN+rVV10", "program": "our DFT code", "energy_above_hull_meV_per_atom": 68, "magnetic_order": "none"}, "run_times": {"this_property": ["Our DFT code, r²SCAN+rVV10 single point with Bader charges (12 atoms, 120 k-points): 35 s on 4 vCPUs (Intel Xeon)."]}}